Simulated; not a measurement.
{"formula": "SrFeSbO5", "space_group": "C2/c", "property": "refractive index and optical absorption", "method": {"name": "r²SCAN+U by independent particles, moved to HSE06's gap, without excitons, local fields, phonons or spin–orbit coupling", "program": "dft", "known_error": "We have no test on magnets, and in our tests on 54 other crystals with direct gaps over 1.2 eV, it missed the refractive index measured below the gap by 3% on average."}, "notes": ["In a magnet one shift for all transitions is crude, and those within an ion's own shell, which colour many such crystals, are missing. If p, d or f levels of Sb form a band edge, spin–orbit coupling mixes them, which can brighten a weak or forbidden transition, though not one that parity forbids, and can shrink the spread between polarisations.", "The onsets share the error of HSE06's gap. In our tests on 44 magnetic insulators of 3d metals, HSE06 missed the measured gap, mostly an edge of absorption, by 0.7 eV on average, and was usually too wide.", "The remaining notes are on the crystal's structure and ground state.", "In our tests on oxides, the gap in r²SCAN with a U missed measured ones by 0.5 eV on average, and was about as often too wide as too narrow.", "r²SCAN+U can choose the wrong magnetic order, or give one to a crystal that really has none."], "values": {"refractive_index_at_long_wavelengths": 1.89, "electronic_permittivity": 3.58, "refractive_index_at_589_nm": 1.94, "refractive_index_at_589_nm_by_polarisation": {"at 28° from c": 1.9, "at 51° from a": 1.94, "along b": 1.98}, "birefringence_at_long_wavelengths": 0.074, "birefringence_at_589_nm": 0.083, "abbe_number": 27, "onset_of_direct_absorption_at_1_per_μm_eV": 4.28, "onset_above_band_gap_eV": 0.29, "onset_of_direct_absorption_at_10_per_μm_eV": 4.64, "direct_absorption_at_589_nm_per_μm": 0, "efficiency_of_an_ideal_solar_cell_0.5_μm_thick_by_direct_absorption_percent": 0.0}, "structure": {"cell": {"a": 6.887, "b": 9.395, "c": 7.4, "beta": 113.45}, "sites": [["Sr", "4e", 0, 0.3328, 0.25], ["Fe", "4e", 0, 0.6869, 0.25], ["Sb", "4a", 0, 0, 0], ["O", "4e", 0, 0.0696, 0.25], ["O", "8f", 0.0979, 0.1963, 0.5974], ["O", "8f", 0.1994, 0.4416, 0.9185]], "relaxed_in": "r²SCAN+U (U = 2.5 eV on Fe)", "starting_structure": "a calculated one from the Alexandria database"}, "ground_state": {"method": "r²SCAN+U", "program": "dft", "energy_above_hull_meV_per_atom": 18, "magnetic_order": "antiferromagnetic"}, "notes_on_the_results": {"notes": ["Every transition is moved up by 1.06 eV, which makes the least direct gap 3.98 eV, as in HSE06. That is also its band gap.", "The transition across r²SCAN+U's least direct gap is forbidden or nearly so: its Kane energy 2|p|²/m is under 0.01 eV. The first transition at that point whose mean Kane energy is 1 eV or more lies 1.07 eV higher.", "Some polarisation reaches 1 per μm at 4.21 eV, and at 4.47 eV all of them do, a spread of 0.26 eV. The first polarisation lies at 9° from c and the last along b, 90° apart.", "Up to 11 eV, the mean ε₂, smoothed, has a peak of 3.0 at 5.3 eV."]}, "run_times": {"this_property": ["HSE06 single point with band energies (32 atoms, 20 k-points, bands at 6 k-points, spin-polarised): 93 s on 16 vCPUs (AMD EPYC).", "r²SCAN+U single point with independent-particle optics, 2 runs (32 atoms, 96 k-points, spin-polarised): 89 s (1 k-point for the optics, 90 empty bands) and 42 min (135 empty bands) on 16 vCPUs (AMD EPYC).", "Together these used 12 vCPU-hours."]}}